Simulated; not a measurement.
{"formula": "Tl2ICl", "space_group": "R3m", "property": "band gap", "method": {"name": "HSE06, without phonons or spin–orbit coupling, but for the values that name the coupling", "program": "dft", "known_error": "In our tests on ten halides of Tl or Pb, HSE06 without spin–orbit coupling missed the measured gap by 0.3 eV on average, either way."}, "notes": ["The change that spin–orbit coupling makes to the gap is from HSE06 made self-consistent with it.", "In our tests on five halides of Tl or Pb, HSE06's gap with the coupling was 0.4 to 1.0 eV narrower than the measured one.", "Coordinates of k are in the reciprocal axes of the conventional cell."], "caution": "The crystal's structure or ground state is in some doubt; see the notes after the results.", "structure": {"cell": {"a": 4.551, "c": 24.501}, "sites": [["Tl", "3a", 0, 0, 0], ["Tl", "3a", 0, 0, 0.1849], ["I", "3a", 0, 0, 0.4253], ["Cl", "3a", 0, 0, 0.5934]], "relaxed_in": "r²SCAN+rVV10", "starting_structure": "a calculated one from the Alexandria database"}, "values": {"band_gap_eV": 2.71, "gap_type": "indirect", "valence_top_at": "Γ", "conduction_bottom_at": "zone-boundary point k = (0.5, 0, 0.5)", "least_direct_gap_eV": 2.88, "least_direct_gap_at": "Γ", "band_gap_with_spin_orbit_eV": 2.37, "least_direct_gap_with_spin_orbit_eV": 2.55}, "ground_state": {"method": "r²SCAN+rVV10", "program": "dft", "energy_above_hull_meV_per_atom": 46, "band_gap_eV": 2.31, "band_gap_with_spin_orbit_eV": 1.98, "magnetic_order": "none"}, "notes_on_the_results": {"notes": ["The remaining notes are on the crystal's structure and ground state.", "Another structure of this formula, one from Alexandria in space group R-3m, lies 14 meV per atom below the crystal."]}, "run_times": {"this_property": ["HSE06 single point with band energies, 2 runs (4 atoms): 8 s (32 k-points, bands at 1 k-point) and 16 s (64 k-points, bands at 3 k-points) on 16 vCPUs (Intel Xeon).", "HSE06+SOC single point with band energies (4 atoms, 32 k-points, bands at 1 k-point): 87 s on 16 vCPUs (Intel Xeon).", "Together these used 30 vCPU-minutes."]}}